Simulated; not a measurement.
{"formula": "BaGaSn", "space_group": "P-6m2", "property": "relaxed structure and formation energy", "method": {"name": "r²SCAN", "program": "dft", "known_error": "On alloys and other crystals with few anions or none in our tests, it missed measured formation enthalpies by 0.05 eV per atom and volumes by 1.5% on average. Its competing phases and elements may have used any of our builds. Put on one zero, their energies agreed within 0.13 meV per atom in nine of ten, but about one magnetic run in fifty ended in another state."}, "notes": ["A learned potential took the relaxation's first steps, and DFT finished it. No distortion of lower symmetry was looked for, except any that an order of spins or orbitals brings, so the crystal may be unstable against one.", "The values with spin–orbit coupling rest on a further run, with no atom moved. All the others leave it out.", "The hull is built from a list of measured and predicted phases of these elements, in the same method. Most of those were relaxed by a learned potential and then loosely by DFT, which in a few left the potential's cell as it was.", "The states at the Fermi level are averaged over about 0.1 eV.", "The formation energy is relative to bcc Ba, α-Ga and grey Sn.", "r²SCAN puts grey tin, the reference for Sn, about 0.1 eV per atom too far below white tin, the metal (against the real difference in Mehl et al., arXiv:2010.07168). So a metal's formation energy can be about 0.1 eV too high for each Sn atom, as our fit to measured intermetallics also finds, with a wide scatter. That changes its energy above the hull only where elemental Sn is a competing phase."], "caution": "Some of these results are doubtful; see the notes after them.", "values": {"formation_energy_eV_per_atom": -0.645, "energy_above_hull_meV_per_atom": 28, "cohesive_energy_eV_per_atom": 3.36, "band_gap_eV": 0.0, "states_at_fermi_level_per_eV_per_atom": 0.44, "unenhanced_sommerfeld_coefficient_mJ_per_K2_per_mol_of_atoms": 1.05, "density_g_per_cm3": 5.67, "volume_Å3_per_atom": 31.82, "magnetic_order": "none", "formation_energy_with_spin_orbit_eV_per_atom": -0.646, "band_gap_with_spin_orbit_eV": 0.0, "states_at_fermi_level_with_spin_orbit_per_eV_per_atom": 0.44, "dimensions_of_bonding": 3, "is_polar": false, "nearest_neighbours_Å": {"Ga–Sn": 2.66, "Ba–Ga": 3.71}, "neighbours": {"Ba": "6 Ga at 3.71 Å and 6 Sn at 3.71 Å", "Ga": "3 Sn at 2.66 Å and 6 Ba at 3.71 Å", "Sn": "3 Ga at 2.66 Å and 6 Ba at 3.71 Å"}, "lowest_mixture_of_other_formulas": [{"formula": "BaGa4", "space_group": "I4/mmm", "share_of_atoms": 0.417, "formation_energy_eV_per_atom": -0.509, "structure_is_from": "the Materials Project"}, {"formula": "BaSn", "space_group": "Cmcm", "share_of_atoms": 0.333, "formation_energy_eV_per_atom": -0.846, "structure_is_from": "the Materials Project"}, {"formula": "BaSn2", "space_group": "P-3m1", "share_of_atoms": 0.25, "formation_energy_eV_per_atom": -0.696, "structure_is_from": "the Materials Project"}], "energy_above_that_mixture_meV_per_atom": 23}, "structure": {"cell": {"a": 4.616, "c": 5.173}, "sites": [["Ba", "1a", 0, 0, 0], ["Ga", "1d", "1/3", "2/3", 0.5], ["Sn", "1f", "2/3", "1/3", 0.5]], "relaxed_in": "r²SCAN", "before_relaxation": {"source": "a guess, made by putting other elements into another crystal's structure, and relaxing or resizing it with learned potentials", "space_group": "P-6m2", "cell": {"a": 4.636, "c": 5.182}, "sites": [["Ba", "1a", 0, 0, 0], ["Ga", "1d", "1/3", "2/3", 0.5], ["Sn", "1f", "2/3", "1/3", 0.5]]}}, "notes_on_the_results": {"notes": ["The crystal lies 28 meV per atom above another structure of this formula, one built by analogy with a form of BaGaGe, in space group P6_3/mmc. That structure has a formation energy of −0.673 eV per atom and 32.1 Å³ per atom, and is listed with 12 atoms in its primitive cell. On its own mesh of k-points, that structure's gap is zero in r²SCAN.", "The relaxed crystal is itself among the listed phases, one built by analogy with a form of BaGaSi.", "No lower state came from starting with parallel or opposed spins."]}, "run_times": {"relaxation_and_ground_state": ["The learned potential PET-MAD, first guess at the structure, which DFT may not use (3 atoms): 13 s on 4 vCPUs (AMD EPYC).", "r²SCAN single point, 8 runs: from 7 s (3 atoms, 448 k-points, light settings) to 22 s (6 atoms, 224 k-points, spin-polarised, light settings) on 4 vCPUs (Intel Xeon), summing to 1.8 min.", "r²SCAN relaxation (3 atoms, 448 k-points, 5 steps): 17 s on 4 vCPUs (Intel Xeon).", "r²SCAN relaxation (3 atoms, 2,925 k-points, 5 steps): 34 s on 16 vCPUs (Intel Xeon).", "r²SCAN single point with band energies (3 atoms, 648 k-points, bands at 186 k-points): 15 s on 4 vCPUs (Intel Xeon).", "r²SCAN single point with density of states (3 atoms, 1,859 k-points): 24 s on 4 vCPUs (Intel Xeon).", "r²SCAN+SOC single point with density of states (3 atoms, 1,859 k-points): 13 s on 16 vCPUs (AMD EPYC).", "Together these used 24 vCPU-minutes."]}}